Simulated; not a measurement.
{"formula": "Mn2Al3", "space_group": "P4_132", "property": "thermal expansion", "method": {"name": "the quasi-harmonic approximation to first order (Grüneisen's relation), by finite displacements in r²SCAN", "program": "The DFT code for the forces and stresses, with our own scripts for the phonons and their sums", "known_error": "In our test of r²SCAN on 24 metals, mostly elements, the mean coefficient near 300 K was typically 10% from the measured one, and nine in ten were within 27%."}, "notes": ["The phonons are frozen waves at 2 special wavevectors, in supercells of up to 80 atoms, with the crystal pulled and pushed by up to 0.8%.", "The modes and the stiffness are kept as at 0 K, so above 300 K a real crystal's coefficient usually rises further than these do.", "The full quasi-harmonic approximation, which lets the crystal soften as it swells, is no surer than the first order. Here the full approximation takes each frequency as a straight line in the strain. In our test on seven cubic crystals, a fifth to a third of its rise over the first-order value came from that simplification.", "The listed modes are at the volume of 0 K, and their Grüneisen parameters are for pressure from all sides. A single mode's is less sure than a group's, above all at a low frequency.", "Left out are defects, melting and other changes of phase, and any anharmonicity beyond the modes' shift with strain.", "The spins are held in their order of 0 K at every temperature, so the change of volume as that order is lost, as in Invar, is left out too, as is their heat capacity.", "In our test of r²SCAN on magnetic metals, the mean coefficient was 1% too high for Fe, 18% too high for Co, 19% too low for Ni (against values from memory), and 2.4 times the measured one for Cr, which is near its Néel point.", "A mean coefficient is over the directions, and at one temperature unless a range is named. The bulk moduli are Reuss's bound. Those at 0 and 300 K are the static lattice's at those temperatures' volumes, so they have only the softening that comes from swelling. The modes are grouped by frequency, and their Grüneisen parameters are weighted by heat capacity. Those, the thermal pressures and any compliances are at the volume of 0 K with zero-point motion, and the mean coefficient is the thermal pressure over three times the modulus there.", "The remaining notes are on the crystal's structure and ground state.", "r²SCAN can give a metal moments that are too large, or that the real one lacks, and can choose the wrong order."], "caution": "Some of these results are doubtful; see the notes after them.", "values": {"mean_linear_expansion_at_300_K_1e-6_per_K": 16.9, "mean_linear_expansion_by_temperature_1e-6_per_K": {"100 K": 8.4, "200 K": 14.8, "300 K": 16.9, "400 K": 17.8, "500 K": 18.2, "700 K": 18.6, "1000 K": 19.0, "1300 K": null}, "mean_linear_expansion_from_300_to_1000_K_1e-6_per_K": 18.4, "fully_quasi_harmonic_expansion_at_300_K_1e-6_per_K": 18.2, "electrons_part_of_expansion_1e-6_per_K": 0.1, "mean_gruneisen_parameter_at_300_K": 1.54, "mean_frequency_by_third_of_the_modes_cm-1": {"lowest": 152, "middle": 230, "highest": 317}, "gruneisen_parameter_by_third_of_the_modes": {"lowest": 1.6, "middle": 1.5, "highest": 1.6}, "part_of_mean_expansion_by_third_of_the_modes_1e-6_per_K": {"lowest": 6.0, "middle": 5.5, "highest": 5.2}, "thermal_pressure_at_300_K_MPa_per_K": 4.1, "zero_point_swelling_percent_of_volume": 0.93, "volume_at_300_K_Å3_per_atom": 14.23, "density_at_300_K_g_per_cm3": 4.45, "static_bulk_modulus_GPa": 84, "bulk_modulus_at_0_K_GPa": 81, "bulk_modulus_at_300_K_GPa": 78, "heat_capacity_at_constant_pressure_at_300_K_J_per_K_mol_atoms": 23.2, "specific_heat_at_300_K_J_per_g_K": 0.607, "electrons_part_of_heat_capacity_J_per_K_mol_atoms": 0.3, "calculated_wavevectors": [{"at": "X", "percent_of_zone": 50.0, "modes_as_cm-1_and_gruneisen_parameter": [[90, 2.0], [93, 1.6], [93, 1.7], [94, 1.5], [117, 1.4], [126, 1.2], [145, 1.6], [147, 1.4], [155, 1.9], [158, 1.6], [161, 1.7], [163, 1.7], [170, 1.25], [173, 1.15], [184, 1.7], [184, 1.67], [190, 1.65], [192, 1.63], [195, 1.33], [195, 1.46], [196, 1.42], [199, 1.47], [203, 1.53], [206, 1.5], [215, 1.72], [220, 1.53], [224, 1.63], [227, 1.58], [229, 1.56], [232, 1.64], [235, 1.54], [235, 1.42], [238, 1.52], [240, 1.5], [246, 1.47], [248, 1.3], [250, 1.25], [251, 1.51], [256, 1.52], [259, 1.46], [271, 1.75], [278, 1.7], [281, 1.58], [282, 1.5], [292, 1.45], [294, 1.52], [300, 1.64], [307, 1.59], [314, 1.56], [315, 1.53], [323, 1.55], [324, 1.59], [328, 1.56], [333, 1.57], [338, 1.64], [340, 1.57], [352, 1.68], [354, 1.63], [360, 1.52], [360, 1.49]]}, {"at": "M", "percent_of_zone": 50.0, "modes_as_cm-1_and_gruneisen_parameter": [[96, 1.4], [96, 1.4], [109, 1.5], [109, 1.5], [124, 1.7], [124, 1.7], [141, 1.7], [141, 1.7], [158, 1.5], [158, 1.5], [170, 1.48], [170, 1.48], [173, 1.6], [173, 1.6], [181, 1.54], [181, 1.54], [186, 1.42], [186, 1.42], [197, 1.78], [197, 1.78], [200, 1.61], [200, 1.61], [211, 1.53], [211, 1.53], [213, 1.58], [213, 1.58], [219, 1.47], [219, 1.47], [225, 1.54], [225, 1.54], [228, 1.37], [228, 1.37], [238, 1.48], [238, 1.48], [248, 1.45], [248, 1.45], [258, 1.61], [258, 1.61], [264, 1.6], [264, 1.6], [271, 1.52], [271, 1.52], [273, 1.56], [273, 1.56], [291, 1.58], [291, 1.58], [310, 1.56], [310, 1.56], [315, 1.46], [315, 1.46], [321, 1.59], [321, 1.59], [336, 1.5], [336, 1.5], [339, 1.62], [339, 1.62], [348, 1.74], [348, 1.74], [362, 1.47], [362, 1.47]]}]}, "structure": {"cell": {"a": 6.538}, "sites": [["Mn", "8c", 0.0638, 0.0638, 0.0638], ["Al", "12d", 0.125, 0.2011, 0.4511]], "relaxed_in": "r²SCAN", "starting_structure": "a calculated one from the Materials Project"}, "ground_state": {"method": "r²SCAN", "program": "dft", "energy_above_hull_meV_per_atom": 92, "magnetic_order": "antiferromagnetic"}, "notes_on_the_results": {"notes": ["As a check, a set that samples the zone more coarsely (one special wavevector, in a supercell of 40 atoms) gives a mean coefficient of 16.9 × 10⁻⁶/K and a mean Grüneisen parameter of 1.54, both at 300 K. Both sets were chosen by the learned potential PET-OMat, which gives 9.8 × 10⁻⁶/K for the mean coefficient at 300 K, on a structure that the potential relaxed and DFT didn't.", "By 1300 K its mean length has changed by over 1.7%, beyond which this first-order theory isn't trusted. At face value, and if the crystal stays solid, its mean coefficient is 19.2 × 10⁻⁶/K at 1300 K, which isn't counted as a result.", "In the coarser set of wavevectors, the Grüneisen parameters of the groups of modes differ by up to 0.03, and their mean frequencies by up to 2%.", "No mode at these wavevectors has a negative Grüneisen parameter.", "In DFT the crystal has no imaginary mode at the wavevectors that were calculated for these numbers, near the volume that zero-point motion gives it. The electrons are smeared by 0.25 eV, which can hide an instability that comes from states near the Fermi level. The crystal is stable throughout the zone in the learned potential PET-OMat, on a structure that the potential relaxed and DFT didn't.", "A separate calculation of its harmonic spectrum, by frozen waves, found no imaginary mode at its own wavevectors.", "The remaining notes are on the crystal's structure and ground state.", "In its magnetic order, a distortion strains the crystal by up to 0.9% and shifts atoms by up to 0.04 Å, which is averaged out in the structure that is given."]}, "run_times": {"this_property": ["The learned potential PET-OMat, relaxation, and quasi-harmonic phonons in supercells (20-atom unit cell): 1.7 min on 4 vCPUs (AMD EPYC).", "r²SCAN single point, 190 runs (spin-polarised): from 35 s (40 atoms, 72 k-points) to 1.8 min (80 atoms, 3×3×3 k-mesh) on 16 vCPUs (AMD EPYC), summing to 3.8 h.", "Together these used 61 vCPU-hours."]}}